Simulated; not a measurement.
{"formula": "Hf2IrAl3", "space_group": "P6_3/mmc", "property": "magnetic moments under pressure", "method": {"name": "r²SCAN, from cells of slightly less and more volume with the shape and atoms relaxed, at 0 K", "program": "dft", "known_error": "In our tests of r²SCAN on three strongly magnetic metals, the net moment's fall with pressure was within 12% of the measured one in two of them, but three times too small in YFe₂, and in 29 crystals whose d ln m/d ln V was 1 or more, another meta-GGA found no magnetic order in half, and typically differed by a factor of two in the rest."}, "notes": ["The values leave out spin–orbit coupling."], "caution": "The crystal's structure or ground state is in some doubt; see the notes after the results.", "structure": {"cell": {"a": 5.237, "c": 8.392}, "sites": [["Hf", "4f", "1/3", "2/3", 0.0622], ["Ir", "2a", 0, 0, 0], ["Al", "6h", 0.832, 0.664, 0.25]], "relaxed_in": "r²SCAN", "starting_structure": "a calculated one from the Alexandria database"}, "values": {"log_moment_slope_with_log_volume": 1.49, "hydrostatic_bulk_modulus_GPa": 162}, "ground_state": {"method": "r²SCAN", "program": "dft", "energy_above_hull_meV_per_atom": 0, "magnetic_order": "ferromagnetic"}, "notes_on_the_results": {"notes": ["With 2% less and more volume (steps of 0.02 in ln V), and the shape and atoms relaxed, in the same magnetic order, the pressure changes by +3.36 and −3.10 GPa, which is a bulk modulus of 162 GPa. Each 1% of volume changes a by 0.36% and c by 0.28%.", "The integral of the spin density's size, which is 0.22 μB per atom, changes by −2.95% when squeezed and by +3.01% when stretched, so d ln m/d ln V is 1.49. The net moment changes by −0.030 and +0.031 μB per formula unit.", "The remaining notes are on the crystal's structure and ground state.", "DFT often gives a metal weak moments that the real one lacks, so this one's may not be real."]}, "run_times": {"this_property": ["r²SCAN relaxation in a fixed cell, 5 runs (12 atoms, 600 k-points, spin-polarised): from 11 s (1 step) to 54 s (3 steps) on 16 vCPUs, summing to 2.4 min."]}}